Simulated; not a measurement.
{"material": "amorphous Si₅₄Li₃₀Al₁₆ oxide", "nominal_atomic_percent": {"Al": 6.48, "Li": 12.15, "O": 59.51, "Si": 21.86}, "how_its_cells_were_made": "The learned potential PET-MAD-S 1.6 cooled 6 melts of about 100 atoms (starting temperature 3900 to 4400 K) at 110 to 120 K/ps, with its pressure corrected to DFT's, to 45% of their starting temperature, and then to 300 K in a few ps. VASP, in r²SCAN+rVV10 without spin, then relaxed each glass's atoms and volume at 0 K. Springs kept the hot anions from pairing. So fast a quench leaves more disorder than a real glass has, and the composition may really crystallise or unmix.", "cell": "Number 3 of 6. One cell's values scatter about the glass's.", "atoms_in_the_cell": {"Al": 6, "Li": 12, "O": 59, "Si": 22}, "structure": {"method": "A learned potential's quench, last relaxed in r²SCAN+rVV10 by our DFT code.", "cubic_cell_side_angstrom": 10.826, "positions_angstrom": {"Al": [[8.17, 1.61, 5.31], [7.99, 3.17, 0.84], [7.77, 6.2, 0.15], [9.03, 4.74, 5.73], [3.75, 10.67, 3.73], [0.59, 8.8, 5.3]], "Li": [[5.74, 2.24, 2.99], [0.11, 0.88, 9.4], [9.45, 2.62, 7.77], [7.45, 9.86, 4.67], [4.9, 7.36, 10.74], [0.1, 2.5, 1.34], [8.51, 7.81, 6.19], [1.73, 6.84, 0.21], [7.25, 8.69, 9.42], [7.06, 6.32, 4.58], [1.2, 6.41, 6.3], [6.01, 6.17, 8.79]], "O": [[4.77, 5.46, 2.18], [2.61, 7.34, 2.13], [6.9, 9.29, 2.49], [4.51, 7.88, 6.67], [1.65, 4.63, 9.78], [7.83, 0.2, 6.35], [0.53, 9.63, 9.19], [8.88, 7.55, 2.45], [0.16, 4.81, 5.87], [4.95, 6.73, 4.39], [5.51, 8.08, 9.07], [2.89, 8.54, 8.61], [3.32, 1.96, 7.91], [5.21, 1.34, 9.55], [2.78, 0.15, 9.65], [0.68, 3.0, 7.8], [9.05, 9.12, 7.83], [5.04, 0.42, 2.64], [0.69, 2.3, 5.22], [0.22, 2.49, 10.35], [2.61, 3.89, 6.31], [6.3, 3.39, 1.5], [6.86, 8.15, 5.35], [0.25, 1.05, 2.92], [8.66, 0.58, 3.96], [8.91, 5.67, 4.21], [1.82, 7.68, 4.73], [7.33, 10.65, 8.95], [9.93, 8.08, 4.71], [3.94, 4.58, 8.46], [9.26, 10.14, 1.72], [4.62, 9.44, 4.58], [7.08, 4.8, 5.69], [8.96, 2.98, 6.03], [2.75, 1.14, 4.25], [10.37, 7.15, 9.06], [3.36, 6.43, 10.35], [6.06, 5.72, 0.06], [6.5, 10.8, 0.5], [7.86, 8.05, 0.31], [7.91, 6.27, 9.21], [9.03, 2.05, 1.76], [4.9, 4.06, 4.31], [0.59, 8.23, 6.95], [0.34, 6.41, 2.96], [2.05, 8.87, 0.27], [9.94, 4.54, 8.97], [8.58, 4.81, 0.77], [6.66, 2.29, 4.7], [9.65, 0.87, 8.17], [4.57, 9.01, 1.2], [2.57, 9.91, 2.67], [4.54, 10.32, 7.81], [5.24, 3.22, 6.73], [0.72, 10.48, 5.11], [7.62, 2.2, 10.23], [2.69, 5.4, 3.8], [4.04, 3.95, 0.15], [9.07, 6.09, 6.95]], "Si": [[9.32, 5.97, 8.52], [3.26, 4.93, 9.91], [8.5, 10.72, 7.78], [1.85, 6.73, 3.44], [5.25, 8.12, 5.24], [2.1, 9.51, 9.61], [8.27, 8.83, 1.69], [5.32, 4.56, 0.96], [9.47, 0.73, 2.59], [5.71, 10.12, 1.72], [1.15, 1.0, 4.36], [9.75, 6.89, 3.62], [3.77, 3.41, 7.34], [4.44, 8.69, 8.06], [4.0, 0.73, 8.7], [6.71, 0.92, 10.01], [10.55, 8.55, 8.24], [6.06, 3.62, 5.39], [0.45, 3.64, 9.3], [1.0, 3.49, 6.25], [4.31, 5.42, 3.71], [2.98, 8.84, 1.61]]}}, "density": {"method": "The volume that VASP's r²SCAN+rVV10 gave after the learned potential's quench.", "known_error": "It was 4% from the measured density (root mean square) in 45 oxide glasses and dense films.", "g_per_cm3": 2.37}, "thermal_conductivity": {"method": "Calculated by the harmonic theory of Allen and Feldman, in r²SCAN+rVV10 without spin, by our plane-wave PAW DFT code. That relaxed the cell's atoms again at its volume, to 0.003 eV/Å, and found its force constants by perturbation theory, at 500 eV and Γ. They were interpolated to 4×4×4 wavevectors, with the long-ranged forces of the Born charges. A mode's diffusivity sums its couplings to the others by the heat flux, and we gave that sum's delta function a Gaussian's standard deviation of 1.5 meV, which is four spacings of the lower half of the modes. The modes have Bose–Einstein statistics, and the structure is frozen at every temperature. Anharmonicity, the long free paths of sound waves, any electrons' heat and a film's interfaces are left out.", "known_error": "It usually reads low, and it failed its check on films. For about 55 bulk oxide glasses at room temperature, it gave a median 0.8 of the measured value, and 0.65 to 1.1 for eight in ten. About a quarter of those were measured as diffusivities, which we multiplied by our own heat capacities. For 19 oxide and nitride films the median was 0.8 too, but that range was 0.5 to 1.6, and it predicted the changes between one laboratory's films no better than assuming none. In–Zn and In–Ga–Zn oxides read 0.45 to 0.75, and no oxide of Hf or Zr could be checked. Other temperatures are nearly unchecked, and the cold values can be much lower still, as Si₃N₄'s was at 100 K.", "at_300_k_w_per_m_k": 1.05, "along_x_y_and_z_at_300_k_w_per_m_k": [1.07, 1.04, 1.02], "by_temperature_w_per_m_k": {"100 K": 0.5, "150 K": 0.712, "200 K": 0.861, "250 K": 0.967, "300 K": 1.05, "400 K": 1.15, "500 K": 1.21, "600 K": 1.25}}, "dielectric_response": {"method": "Perturbation theory in r²SCAN+rVV10 by our DFT code, on a shifted 2×2×2 mesh, with the ions' part from the harmonic modes at Γ. One soft mode can dominate that part in a cell.", "known_error": "These weren't themselves checked against measurements. In 356 oxide cells both constants were a median 2% above those of a method in VASP, whose static constant erred by about 25% against measured oxides. That one was 1.6 to 1.8 times too high for five of nine films with much La or Zr, and only 0.4 to 0.6 of the four highest measured constants, those of Nb₂O₅, SrTa₂O₆, LaLuO₃ and a bismuth borate.", "electronic_dielectric_constant": 2.32, "static_dielectric_constant": 5.36, "mean_born_charges_e": {"Al": 2.63, "Li": 1.06, "O": -1.65, "Si": 3.13}}, "run_times": ["r²SCAN+rVV10 relaxation, perturbation theory with a field and Allen–Feldman sums in our DFT code (99 atoms): 347 s on 16 vCPUs (AMD EPYC)."]}